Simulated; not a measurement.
{"material": "amorphous SiO₂/largely crystalline HfO₂ with an oxide layer of 75% Ca and 25% Zr", "family": "dipole layers between amorphous silica and largely crystalline hafnia", "design": {"dopant": "Ca", "codopant": "Zr", "share": 25}, "added_cations_1e14_per_cm2": {"Ca": 5.44, "Zr": 1.81}, "method": "Learned potentials made this structure. NEP89 quenched the two films, and PET-MAD relaxed them, and then, with every mass set to 25 u, melted the middle of the stack at 5000 K, held it at 3200 K for 4.5 ps, cooled it to 1400 K in 9 ps and then to 100 K, and relaxed it. r²SCAN at 500 eV (PAW, Γ point, dipole correction) then relaxed it for up to 12 steps, towards 0.12 eV/Å. Atoms tagged 0 stayed where the potentials put them, and those tagged 2 moved as one body. The undoped stacks' and crystalline oxides' values were calculated beforehand in the DFT code, with the same PAW files. A threshold shift is the vacuum step of a blank, which is the same stack with a layer of HfO₂, less this stack's.", "check_against_measurements": "This method missed its check: for six elements, differences between mean shifts were 0.32 V off, where 0.25 was allowed and predicting no change gives 0.44. That supports a large change's direction, and not its size. The other quantities are unchecked. No measured shift was compared for Ca. No measured shift was compared for Zr.", "limits": "There is no silicon channel, gate metal or fixed charge, and the layer was put at the interface by hand. The potentials have no explicit long-range electrostatics. PET-MAD's energies favour large dipoles more than r²SCAN's do, so it probably exaggerates differences between layers. The slab's free faces can set its gap. The melt's height is fixed by an assumed volume for each oxide, which the added thickness mostly repeats.", "note": "This is one small glass. Its step scatters from glass to glass by 0.6 to 1.2 V, depending on the layer, so only the mean of many is a prediction. A state's shares are as the DFT code divides it among the atoms, and another division would give other shares.", "zero_of_the_shifts": "The blank only adds HfO₂ to HfO₂, which should shift nothing, yet its vacuum step lies 0.26 ± 0.05 V from that of the stack with no layer, for an unknown cause. So the zero of these shifts is unsure by about that much, and those from the blank were mostly more negative than the measured ones.", "threshold_shift_of_all_cells_V": {"mean": -0.646, "standard_error": 0.07, "cells": 127, "mean_from_the_stack_with_no_layer": -0.382}, "r2SCAN": {"vacuum_step_hafnia_less_silica_eV": -2.016, "slab_gap_eV": 3.687, "highest_filled_state_shares": {"O": 0.95, "Si": 0.03, "Hf": 0.0, "Ca": 0.01, "Zr": 0.01}, "lowest_empty_state_shares": {"O": 0.39, "Si": 0.0, "Hf": 0.61, "Ca": 0.0, "Zr": 0.0}, "threshold_shift_V": 1.22, "largest_force_left_eV_per_angstrom": 0.086, "dopants": {"Ca": {"effective_coordination_number": 4.76, "oxygen_bond_angstrom": 2.334, "share_of_its_oxygens_on_Si": 0.46, "share_of_its_oxygens_on_Hf": 0.5}, "Zr": {"effective_coordination_number": 4.75, "oxygen_bond_angstrom": 2.059, "share_of_its_oxygens_on_Si": 0.64, "share_of_its_oxygens_on_Hf": 0.27}}, "Si_O_Si_bridges": 42, "oxygens_on_one_Si": 12, "O_O_bonds": 0}, "structure_from_the_learned_potentials": {"cell_angstrom": [10.5, 10.5, 29.0], "elements": "O Si O O Si O O O Si O O O Si Si O O Si O O Si Si Si O O O O O O O Si Si O O Si O Si Si O Si O O O O O O O Si O O Si O Si O Si O Si O O O Si O O O Si O O Si Si O O O O O O Hf O O Hf O Hf O Hf O O Hf O O O O O O Hf O O Hf Hf O O Hf O Hf O O O O O O Hf Hf Hf O Hf O Hf Hf O Hf O O O O Hf O O O Hf Hf O O Hf O O O Hf O O Hf O O O Hf O O O Ca Ca Ca Ca Ca O Ca O O O O O Zr O O O Zr O", "tags": "111010011110011110000000011011011100110100001000111110100110100100001011222122221211212122112121111122112111112221121122112212211222121112221221111111111111111111", "positions_angstrom": [[0.534, 8.288, 12.809], [5.704, 1.954, 15.286], [6.021, 6.225, 9.132], [5.727, 4.44, 7.441], [4.388, 5.921, 11.826], [9.86, 3.636, 6.042], [4.069, 10.345, 7.78], [7.464, 8.098, 10.555], [1.235, 1.162, 11.736], [6.873, 3.85, 9.813], [5.065, 2.285, 11.805], [3.89, 1.062, 5.438], [5.192, 7.603, 6.226], [6.027, 1.194, 11.071], [0.744, 5.197, 10.33], [3.107, 5.848, 9.07], [1.58, 6.281, 9.437], [2.062, 2.992, 5.79], [9.553, 6.292, 6.2], [6.739, 4.906, 8.599], [4.602, 10.347, 6.235], [10.162, 10.208, 6.668], [0.714, 2.523, 7.978], [4.682, 3.587, 5.354], [3.867, 2.398, 7.696], [5.858, 8.424, 13.567], [2.376, 2.275, 12.173], [0.279, 1.008, 5.87], [8.854, 2.248, 9.047], [8.556, 8.671, 9.542], [3.622, 2.554, 6.077], [1.446, 7.702, 10.246], [3.816, 4.419, 11.248], [6.498, 9.893, 13.359], [6.201, 0.14, 6.402], [4.479, 6.776, 9.069], [0.696, 8.754, 11.269], [0.445, 1.701, 10.441], [4.22, 1.172, 8.722], [3.32, 1.791, 9.962], [7.399, 4.626, 5.466], [4.439, 8.884, 5.528], [8.222, 4.952, 7.913], [5.248, 6.187, 5.431], [5.664, 1.045, 9.489], [1.017, 6.368, 7.907], [5.783, 4.693, 5.849], [9.318, 7.638, 8.535], [9.192, 6.395, 11.616], [10.133, 5.103, 11.543], [4.322, 7.148, 10.684], [3.619, 2.803, 11.255], [0.245, 1.256, 13.016], [8.778, 4.847, 6.366], [5.993, 10.32, 11.854], [7.301, 9.563, 6.905], [8.658, 9.953, 6.126], [0.329, 4.653, 12.929], [1.632, 10.136, 11.376], [10.303, 7.266, 7.291], [7.502, 1.874, 11.298], [10.142, 0.188, 8.222], [4.367, 7.405, 7.596], [8.149, 2.963, 10.277], [7.586, 9.566, 8.508], [0.325, 8.695, 6.637], [10.347, 1.604, 8.989], [0.586, 2.57, 6.362], [9.076, 3.846, 11.242], [6.732, 8.081, 6.503], [9.78, 9.237, 10.52], [3.615, 6.207, 13.203], [8.734, 9.344, 21.632], [5.234, 6.621, 21.831], [1.735, 8.095, 23.217], [7.098, 0.043, 20.02], [3.476, 1.699, 23.641], [10.481, 0.258, 22.111], [5.227, 4.091, 21.635], [10.481, 5.507, 22.118], [6.127, 0.652, 14.322], [5.236, 8.094, 23.222], [3.477, 5.312, 20.005], [10.467, 10.172, 19.919], [6.982, 0.257, 22.118], [3.315, 6.458, 16.132], [6.98, 1.696, 23.646], [5.433, 0.096, 18.043], [10.484, 9.39, 23.584], [1.732, 6.62, 21.829], [7.077, 6.574, 16.307], [8.573, 3.882, 19.471], [1.731, 1.371, 21.825], [6.864, 1.955, 16.429], [8.728, 2.843, 23.222], [3.444, 6.586, 18.117], [9.061, 7.428, 18.593], [5.211, 7.76, 17.882], [7.159, 1.153, 18.172], [5.696, 3.433, 14.588], [1.728, 2.843, 23.218], [6.987, 9.39, 23.594], [1.883, 5.038, 17.93], [4.229, 1.858, 15.942], [3.484, 6.951, 23.641], [3.446, 0.02, 19.974], [10.445, 4.92, 19.814], [5.177, 4.04, 19.561], [10.49, 0.944, 17.693], [6.873, 6.593, 18.264], [10.48, 1.696, 23.642], [3.482, 5.508, 22.116], [8.733, 6.621, 21.83], [1.865, 9.26, 19.502], [1.915, 3.824, 19.485], [8.731, 1.374, 21.829], [0.06, 6.17, 18.0], [10.296, 6.286, 16.0], [3.486, 9.393, 23.592], [10.485, 6.948, 23.645], [6.737, 2.796, 19.335], [8.644, 9.162, 19.538], [5.239, 9.341, 21.636], [5.232, 1.37, 21.832], [7.007, 5.283, 19.96], [8.735, 8.094, 23.219], [6.981, 5.506, 22.119], [8.614, 4.97, 17.779], [8.896, 3.606, 14.787], [3.481, 0.257, 22.115], [6.972, 4.139, 23.596], [1.738, 9.342, 21.631], [1.602, 10.209, 17.764], [5.228, 2.845, 23.22], [8.679, 10.252, 17.816], [1.411, 7.536, 18.446], [5.204, 9.207, 19.451], [8.722, 4.093, 21.638], [6.986, 6.947, 23.646], [1.728, 4.092, 21.635], [8.559, 5.401, 15.607], [10.474, 4.139, 23.592], [3.477, 4.142, 23.593], [1.632, 3.906, 15.123], [3.393, 1.103, 17.815], [5.187, 6.91, 14.953], [3.676, 4.063, 15.834], [1.576, 6.181, 14.218], [10.056, 9.91, 14.105], [6.9, 8.059, 19.702], [7.086, 3.952, 12.987], [5.166, 5.208, 17.951], [8.066, 9.412, 13.294], [5.999, 5.826, 12.148], [3.514, 8.047, 19.621], [7.866, 6.003, 13.89], [7.508, 7.337, 12.375], [10.489, 1.269, 15.754], [9.061, 2.183, 18.605], [1.211, 2.308, 18.481], [0.219, 2.918, 14.35], [3.69, 2.854, 19.165]]}, "structure_after_r2SCAN": {"cell_angstrom": [10.5, 10.5, 29.0], "elements": "O Si O O Si O O O Si O O O Si Si O O Si O O Si Si Si O O O O O O O Si Si O O Si O Si Si O Si O O O O O O O Si O O Si O Si O Si O Si O O O Si O O O Si O O Si Si O O O O O O Hf O O Hf O Hf O Hf O O Hf O O O O O O Hf O O Hf Hf O O Hf O Hf O O O O O O Hf Hf Hf O Hf O Hf Hf O Hf O O O O Hf O O O Hf Hf O O Hf O O O Hf O O Hf O O O Hf O O O Ca Ca Ca Ca Ca O Ca O O O O O Zr O O O Zr O", "tags": "111010011110011110000000011011011100110100001000111110100110100100001011222122221211212122112121111122112111112221121122112212211222121112221221111111111111111111", "positions_angstrom": [[0.534, 8.23, 12.775], [5.701, 1.667, 15.201], [6.025, 6.231, 9.118], [5.727, 4.44, 7.441], [4.401, 5.814, 11.823], [9.86, 3.636, 6.042], [4.069, 10.345, 7.78], [7.462, 8.014, 10.524], [1.25, 1.046, 11.68], [6.852, 3.818, 9.79], [5.063, 2.173, 11.804], [3.89, 1.062, 5.438], [5.192, 7.603, 6.226], [6.034, 1.114, 11.027], [0.78, 5.09, 10.293], [3.124, 5.82, 9.051], [1.587, 6.216, 9.419], [2.062, 2.992, 5.79], [9.553, 6.292, 6.2], [6.739, 4.906, 8.599], [4.602, 10.347, 6.235], [10.162, 10.208, 6.668], [0.714, 2.523, 7.978], [4.682, 3.587, 5.354], [3.867, 2.398, 7.696], [5.768, 8.22, 13.428], [2.393, 2.128, 12.198], [0.279, 1.008, 5.87], [8.845, 2.224, 9.006], [8.543, 8.647, 9.535], [3.622, 2.554, 6.077], [1.428, 7.62, 10.239], [3.789, 4.317, 11.251], [6.439, 9.669, 13.22], [6.201, 0.14, 6.402], [4.479, 6.776, 9.069], [0.677, 8.68, 11.232], [0.464, 1.696, 10.433], [4.22, 1.172, 8.722], [3.304, 1.728, 9.963], [7.399, 4.626, 5.466], [4.439, 8.884, 5.528], [8.222, 4.952, 7.913], [5.248, 6.187, 5.431], [5.677, 1.061, 9.446], [1.017, 6.368, 7.907], [5.783, 4.693, 5.849], [9.318, 7.638, 8.535], [9.259, 6.331, 11.531], [10.153, 5.005, 11.492], [4.315, 7.071, 10.711], [3.611, 2.706, 11.267], [0.226, 1.071, 12.935], [8.778, 4.847, 6.366], [6.013, 10.194, 11.724], [7.301, 9.563, 6.905], [8.658, 9.953, 6.126], [0.329, 4.497, 12.874], [1.652, 10.043, 11.277], [10.303, 7.266, 7.291], [7.497, 1.816, 11.255], [10.142, 0.188, 8.222], [4.367, 7.405, 7.596], [8.127, 2.923, 10.23], [7.586, 9.566, 8.508], [0.325, 8.695, 6.637], [10.347, 1.604, 8.989], [0.586, 2.57, 6.362], [9.061, 3.785, 11.197], [6.732, 8.081, 6.503], [9.763, 9.213, 10.52], [3.673, 6.047, 13.24], [8.617, 8.795, 21.489], [5.118, 6.072, 21.688], [1.619, 7.547, 23.074], [6.973, -0.461, 19.869], [3.36, 1.151, 23.498], [10.365, -0.29, 21.968], [5.111, 3.543, 21.492], [10.365, 4.959, 21.975], [6.049, 0.394, 14.204], [5.12, 7.546, 23.078], [3.37, 4.81, 19.879], [10.354, 9.673, 19.799], [6.866, -0.292, 21.975], [3.149, 6.146, 16.064], [6.864, 1.148, 23.503], [5.33, -0.371, 17.859], [10.368, 8.842, 23.441], [1.616, 6.072, 21.686], [6.95, 6.189, 16.177], [8.453, 3.401, 19.32], [1.615, 0.823, 21.682], [6.867, 1.563, 16.326], [8.612, 2.295, 23.079], [3.302, 6.124, 18.038], [8.945, 6.938, 18.489], [5.082, 7.313, 17.708], [7.063, 0.67, 18.033], [5.745, 3.155, 14.541], [1.612, 2.294, 23.075], [6.871, 8.842, 23.451], [1.768, 4.573, 17.82], [4.225, 1.591, 15.857], [3.368, 6.402, 23.498], [3.338, -0.463, 19.815], [10.327, 4.405, 19.689], [5.061, 3.543, 19.411], [10.381, 0.504, 17.537], [6.747, 6.114, 18.13], [10.364, 1.147, 23.499], [3.366, 4.959, 21.973], [8.617, 6.073, 21.687], [1.744, 8.803, 19.352], [1.809, 3.332, 19.348], [8.615, 0.825, 21.686], [-0.046, 5.689, 17.904], [10.232, 5.898, 15.926], [3.37, 8.844, 23.449], [10.369, 6.4, 23.502], [6.62, 2.308, 19.178], [8.536, 8.673, 19.388], [5.123, 8.793, 21.493], [5.116, 0.821, 21.689], [6.881, 4.785, 19.819], [8.619, 7.546, 23.076], [6.865, 4.958, 21.976], [8.506, 4.51, 17.634], [8.844, 3.318, 14.64], [3.365, -0.291, 21.972], [6.856, 3.59, 23.452], [1.622, 8.794, 21.488], [1.473, 9.732, 17.596], [5.112, 2.296, 23.077], [8.588, 9.773, 17.667], [1.28, 7.058, 18.391], [5.09, 8.745, 19.285], [8.606, 3.545, 21.494], [6.87, 6.398, 23.503], [1.612, 3.543, 21.492], [8.482, 5.085, 15.472], [10.358, 3.59, 23.449], [3.361, 3.594, 23.45], [1.643, 3.628, 15.029], [3.281, 0.666, 17.616], [5.02, 6.983, 15.093], [3.74, 3.803, 15.611], [1.575, 5.944, 14.209], [9.971, 9.747, 14.02], [6.771, 7.575, 19.541], [7.039, 3.757, 12.892], [5.036, 4.746, 17.813], [8.0, 9.171, 13.208], [6.018, 5.648, 12.044], [3.409, 7.578, 19.493], [7.956, 5.784, 13.757], [7.509, 7.142, 12.295], [10.426, 0.996, 15.65], [8.96, 1.691, 18.516], [1.107, 1.815, 18.372], [0.201, 2.704, 14.243], [3.577, 2.363, 19.028]]}, "run_times": ["melt and quench of 2 cells with the learned potential PET-MAD, 64 runs (162 atoms): 1,955 to 5,903 s each on 4 vCPUs (AMD EPYC, Intel Xeon).", "r²SCAN relaxation, 127 runs (162 atoms): 81 to 926 s each on 16 vCPUs (AMD EPYC, Intel Xeon).", "HSE06 single point, 4 runs (162 atoms): 489 to 983 s each on 16 vCPUs (AMD EPYC, Intel Xeon)."]}